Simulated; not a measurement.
{"formula": "VRhSn", "space_group": "F-43m", "property": "spin–orbit splittings at the band edges", "method": {"name": "r²SCAN with spin–orbit coupling", "program": "dft", "known_error": "In our tests on 11 semiconductors with no atom heavier than tellurium, r²SCAN's split-off energies were typically 5% under the measured ones (in Carrier and Wei, arXiv:cond-mat/0403409), while its gaps are usually too narrow, and its spin splittings have had only one test against measurement (Sakano et al., arXiv:1205.3005)."}, "notes": ["The bands, and so the gap, were made self-consistent with spin–orbit coupling, with no atom moved.", "The remaining notes are on the crystal's structure and ground state.", "In an intermetallic compound, boride, carbide or silicide of a transition metal, the gap in r²SCAN can be too wide as well as too narrow."], "values": {"r²SCAN_gap_without_the_coupling_eV": 0.63, "r²SCAN_gap_with_the_coupling_eV": 0.57, "valence_top_at": "W", "conduction_bottom_at": "X", "valence_spin_splitting_meV": 130, "conduction_spin_splitting_meV": 0, "conduction_spin_splitting_coefficient_α_eV_Å": "under 0.05"}, "structure": {"cell": {"a": 6.015}, "sites": [["V", "4a", 0, 0, 0], ["Rh", "4c", 0.25, 0.25, 0.25], ["Sn", "4b", 0.5, 0.5, 0.5]], "relaxed_in": "r²SCAN", "starting_structure": "a calculated one from the Open Quantum Materials Database"}, "ground_state": {"method": "r²SCAN", "program": "dft", "energy_above_hull_meV_per_atom": 69, "magnetic_order": "none"}, "notes_on_the_results": {"notes": ["Without the coupling, neither edge is a threefold level that lies clear of the other bands, so no split-off energy is given.", "Spins at the valence edge: the band's two branches lie 126 meV apart. The edge is a valley away from the k-points at which time reversal makes them meet, so it has no linear coefficient.", "Spins at the conduction edge: the band's two branches lie within 1 meV of each other. Near X they have no splitting that is linear in k, or one with a coefficient under 0.05 eV Å. The fit gives about 0.014, which is too small to be resolved here."]}, "run_times": {"this_property": ["r²SCAN+SOC single point with band energies (3 atoms, 7×7×7 k-mesh, with a search for the band edges over many further k-points): 10 s on 4 vCPUs (AMD EPYC)."]}}